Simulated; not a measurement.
{"formula": "Ba2Pd4CuGe3", "space_group": "P-4m2", "property": "electric field gradients and quadrupole couplings", "method": {"name": "r²SCAN", "program": "our DFT code", "known_error": "In our tests on 74 crystals, 83 quadrupole couplings of various elements lay typically 10% from the measured ones, and within 25% four times in five, though small ones can be far off."}, "notes": ["The gradients are for atoms at rest. Vzz is the tensor's principal value of largest size. A coupling is the size of eQVzz/h, for the isotope's tabulated quadrupole moment Q (Stone, IAEA, INDC(NDS)-0833, 2021). A site's number counts its element's sites in the structure's order."], "caution": "Some of these results are doubtful; see the notes after them.", "values": {"sites": {"Ba": {"Vzz_1e21_V_per_m2": 3.0, "asymmetry": 0.2, "isotope": "137Ba", "quadrupole_coupling_size_MHz": 17.1, "highest_NQR_line_MHz": 8.61}, "Pd1": {"Vzz_1e21_V_per_m2": 5.15, "asymmetry": 0.0, "isotope": "105Pd", "quadrupole_coupling_size_MHz": 82.2, "highest_NQR_line_MHz": 24.7}, "Pd2": {"Vzz_1e21_V_per_m2": 5.26, "asymmetry": 0.0, "isotope": "105Pd", "quadrupole_coupling_size_MHz": 84.0, "highest_NQR_line_MHz": 25.2}, "Pd3": {"Vzz_1e21_V_per_m2": 4.63, "asymmetry": 0.5, "isotope": "105Pd", "quadrupole_coupling_size_MHz": 73.9, "highest_NQR_line_MHz": 21.2}, "Cu": {"Vzz_1e21_V_per_m2": 2.37, "asymmetry": 0.0, "Vzz_axis": "along c", "isotope": "63Cu", "quadrupole_coupling_size_MHz": 12.6, "highest_NQR_line_MHz": 6.31}, "Ge1": {"Vzz_1e21_V_per_m2": -8.39, "asymmetry": 0.0, "isotope": "73Ge", "quadrupole_coupling_size_MHz": 39.7, "highest_NQR_line_MHz": 6.62}, "Ge2": {"Vzz_1e21_V_per_m2": -0.38, "asymmetry": 0.53, "isotope": "73Ge", "quadrupole_coupling_size_MHz": 1.81, "highest_NQR_line_MHz": 0.295}}}, "structure": {"cell": {"a": 4.462, "c": 10.416}, "sites": [["Ba", "2g", 0, 0.5, 0.2568], ["Pd", "1a", 0, 0, 0], ["Pd", "1b", 0.5, 0.5, 0], ["Pd", "2g", 0, 0.5, 0.6242], ["Cu", "1c", 0.5, 0.5, 0.5], ["Ge", "1d", 0, 0, 0.5], ["Ge", "2g", 0, 0.5, 0.8817]], "relaxed_in": "r²SCAN", "starting_structure": "a calculated one from the Alexandria database"}, "ground_state": {"method": "r²SCAN", "program": "our DFT code", "energy_above_hull_meV_per_atom": 73, "magnetic_order": "none"}, "notes_on_the_results": {"notes": ["By Löwdin's projections, Cu's d orbitals hold 9.78 electrons, and dxy + dx²−y² − (dxz + dyz)/2 − dz² is −0.02, with z along the axis of Vzz. These counts move charge from anions to cations, so they compare only between sites with like neighbours, and to about 0.03 electron. A positive imbalance makes Vzz more positive, but uneven p orbitals, which aren't counted, often outweigh it.", "The gradient at Pd1, Pd2 and Pd3 is what is left of large parts that cancel. In our repeats of gradients over 0.3 × 10²¹ V/m² that passed our other checks, our DFT code's and VASP's sizes differed by over a quarter at 3 of 36 sites of Pd and 12 of 55 of Pt.", "At Ba, Pd1, Pd2, Pd3, Ge1 and Ge2, a coarser mesh of k-points may change the gradient by up to a quarter, or by 0.04 × 10²¹ V/m² where it is small."]}, "run_times": {"this_property": ["Our DFT code, r²SCAN single point with electric field gradients, 2 runs (10 atoms): 23 s (968 k-points) and 42 s (1,960 k-points) on 16 vCPUs (AMD EPYC).", "Our DFT code, r²SCAN single point (10 atoms, 432 k-points): 52 s on 4 vCPUs (AMD EPYC).", "Together these used 21 vCPU-minutes."]}}